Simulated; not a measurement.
{"formula": "C14H10", "space_group": "P2_1", "property": "refractive index and optical absorption", "method": {"name": "r²SCAN+rVV10 by independent particles, moved to HSE06's gap, without excitons, local fields, phonons or spin–orbit coupling", "program": "dft", "known_error": "In our tests on three crystals of molecules or rare-gas atoms the refractive index was 6 to 9% too high, partly because their relaxed cells are denser than the measured ones."}, "notes": ["Local fields, which are strong in a molecule or a molecular ion, would lower the index most along its bonds, and can halve the birefringence.", "The onsets rest on HSE06's gap, which is too narrow in such crystals, and leave out excitons, which lower a real edge and so take back much of that error, or reverse it. In our two tests, that gap lay 0.3 and 0.4 eV above the measured edge of absorption.", "Coordinates of k are in the reciprocal axes of the conventional cell.", "The remaining notes are on the crystal's structure and ground state.", "In a crystal of molecules, the gap in r²SCAN+rVV10 was typically 35 to 45% narrower than by G₀W₀ in our tests."], "values": {"refractive_index_at_long_wavelengths": 1.94, "electronic_permittivity": 3.78, "refractive_index_at_589_nm": 2.05, "refractive_index_at_589_nm_by_polarisation": {"at 14° from a": 1.69, "along b": 1.99, "at 21° from c": 2.41}, "birefringence_at_long_wavelengths": 0.586, "birefringence_at_589_nm": 0.725, "abbe_number": 11, "onset_of_direct_absorption_at_1_per_μm_eV": 3.68, "onset_above_band_gap_eV": 0.12, "onset_of_direct_absorption_at_10_per_μm_eV": 3.77, "direct_absorption_at_589_nm_per_μm": 0, "efficiency_of_an_ideal_solar_cell_0.5_μm_thick_by_direct_absorption_percent": 0.6}, "structure": {"cell": {"a": 8.275, "b": 5.921, "c": 9.253, "beta": 96.74}, "sites": [["C", "2a", 0.0317, -0.009, 0.2318], ["C", "2a", 0.0714, 0.1604, 0.1362], ["C", "2a", 0.0906, 0, 0.3776], ["C", "2a", 0.1671, 0.3393, 0.189], ["C", "2a", 0.19, 0.1792, 0.4346], ["C", "2a", 0.2263, 0.3539, 0.3377], ["C", "2a", 0.2299, 0.0259, 0.6896], ["C", "2a", 0.2548, 0.1941, 0.5867], ["C", "2a", 0.2952, 0.0464, 0.8333], ["C", "2a", 0.322, 0.5425, 0.3916], ["C", "2a", 0.3484, 0.3869, 0.6353], ["C", "2a", 0.3795, 0.5594, 0.5346], ["C", "2a", 0.3871, 0.2374, 0.8806], ["C", "2a", 0.4126, 0.4048, 0.7826], ["H", "2a", 0.0267, 0.1505, 0.0214], ["H", "2a", 0.046, 0.3517, 0.8079], ["H", "2a", 0.0591, 0.8656, 0.4483], ["H", "2a", 0.1589, 0.8768, 0.6569], ["H", "2a", 0.199, 0.4726, 0.1169], ["H", "2a", 0.2733, 0.9147, 0.9102], ["H", "2a", 0.3477, 0.673, 0.3154], ["H", "2a", 0.4366, 0.2542, 0.9938], ["H", "2a", 0.451, 0.7044, 0.575], ["H", "2a", 0.4847, 0.553, 0.8161]], "relaxed_in": "r²SCAN+rVV10", "starting_structure": "a measured one from the Crystallography Open Database"}, "ground_state": {"method": "r²SCAN+rVV10", "program": "dft", "energy_above_hull_meV_per_atom": 138, "magnetic_order": "none"}, "notes_on_the_results": {"notes": ["Every transition is moved up by 0.61 eV, which makes the least direct gap 3.57 eV, as in HSE06. That is also its band gap.", "The transition across r²SCAN+rVV10's least direct gap, at the zone-boundary point k = (0, 0, 0.5), is forbidden or nearly so: its Kane energy 2|p|²/m is under 0.01 eV. The first transition at that point whose mean Kane energy is 1 eV or more lies 0.18 eV higher.", "Some polarisation reaches 1 per μm at 3.67 eV, and at 3.82 eV all of them do, a spread of 0.15 eV. The first polarisation lies nearly perpendicular to the ab plane and the last at 13° from a, 84° apart.", "Up to 11 eV, the mean ε₂, smoothed by 0.1 eV, has peaks of 9.2 at 4.5 eV, 4.1 at 5.5 eV, 1.5 at 6.3 eV and 2.5 at 7.0 eV.", "The remaining notes are on the crystal's structure and ground state.", "Its volume ends 7% smaller than in the measured structure from which it began. The calculation leaves out thermal and zero-point expansion."]}, "run_times": {"this_property": ["HSE06 single point with band energies (48 atoms, 24 k-points, bands at 4 k-points): 29 s on 16 vCPUs (AMD EPYC).", "r²SCAN+rVV10 single point with independent-particle optics (48 atoms, 48 k-points, 178 bands, k·p interpolation between the k-points): 34 s on 16 vCPUs (AMD EPYC).", "r²SCAN+rVV10 single point with independent-particle optics (48 atoms, 48 k-points, 1 k-point for the optics, 67 empty bands): 26 s on 16 vCPUs (AMD EPYC).", "Together these used 24 vCPU-minutes."]}}